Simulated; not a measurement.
{"material": "amorphous Zr₀.₉Hf₀.₁O₂ on Si", "family": "amorphous insulators on silicon, germanium and other cubic channels", "design": {"channel": "Si", "host": "Zr", "guest": "Hf", "share": 0.1, "nitrogen": 0}, "what": "one periodic stack of amorphous Zr₀.₉Hf₀.₁O₂ and Si(001), with two interfaces", "formula": "Hf4Zr33O90Si88", "method": "A stack is periodic, with two abrupt interfaces on Si(001), and has no native oxide, interlayer, hydrogen or fixed charge. The insulator has just enough extra anions to take the electrons of the faces' cut bonds. The insulator was melted and quenched between the faces by the learned potential PET-MAD, with every mass set to 25 u, under restraints that keep the channel whole, its back bonds free of anions, the anions apart and the film unpolarised. Then r²SCAN relaxed it for up to about eight steps at one k-point, with the channel's inner planes held, and lined up the two sides by the potentials at their atoms. The insulator's edges are medians over 6 cells of the glass alone, which PET-MAD quenched and r²SCAN relaxed. They are from PBE0 with 1/ε∞ of exact exchange, in one snapshot of PET-MAD's zero-point and 300 K vibrations. The channel's edges are HSE06's at r²SCAN's lattice, with the valence edge raised as spin–orbit coupling raises r²SCAN's. The code is our DFT code, but for the channel's lattice and spin–orbit shift and the glass's ε∞, which are VASP's.", "check_against_measurements": {"summary": "This method failed its check, against internal photoemission from one group on 12 channels and photoemission from seven groups on silicon. Between channels, a change in the insulator's conduction edge over the channel's valence edge was 0.68 eV off (root mean square), where 0.5 was allowed and predicting no change gives 0.70. A change of insulator was 0.69 eV off for electrons, against 0.64, and 0.87 for holes, against 0.92. Without silica, both were about twice as far off as predicting no change. Against internal photoemission, the conduction edges of insulators other than silica lay 0.5 eV too low on silicon, on average, and 0.5 eV too high on germanium. Barriers for holes were 0.7 eV too high on average, and Al₂O₃'s and HfO₂'s on silicon 0.9 to 2.3 eV too high. Nine of the alloy channels weren't compared, SiGe among them. The channel's gap, which the barrier for electrons subtracts, is unchecked, as are the density, the permittivity and the bonds.", "properties": {}}, "caveats": ["The potential feels no long-range field, and it sets where the ions near the interface end up, and so the interface's dipole. Melting eight pairs again in r²SCAN moved their mean barriers by up to 0.7 eV, and the standard errors leave that out.", "A stack has a gap if r²SCAN gives it over 0.3 eV at its one k-point. The others are averaged in, and the mean is unsound if they are the majority.", "By our own rule, a cell is partly crystallised if its cations' strongest Bragg peak is over half a perfect crystal's. Glassy ones have 0.15 to 0.4 of it, and some lie between.", "The hybrid's gaps of these glasses can miss those of real films by about 2 eV either way. Silica's is 9.9 eV against a measured 8.9 (Afanas'ev and Stesmans, 2000)."], "why_null": "On silicon, melts by this potential put the conduction edges of Al₂O₃, AlN and ZrO₂ 0.9 to 1.7 eV below those from internal photoemission, so such melts' barriers are left null where the cations are mostly Al or mostly Zr.", "against_photoemission": "This very pair wasn't compared. In the check's ZrO₂ on Si, the insulator's conduction edge over the channel's valence edge is 0.57 eV below the median of 3 series of measurements (whose values span 1.0 eV), and the barrier for holes is 0.30 eV above the median of 3 series of measurements (whose values span 0.6 eV). This design may miss by another amount.", "this_stack": {"electron_barrier_ev": null, "hole_barrier_ev": null, "r2scan_gap_at_one_k_point_ev": 1.125}, "mean_of_all_stacks": {"electron_barrier_ev": null, "hole_barrier_ev": null, "percent_with_a_gap": 100.0}, "partly_crystallised": false, "strongest_bragg_peak_of_the_cations": 0.272, "mean_atom_of_the_channel_faces": {"bonds_to_insulator_anions": 2.0, "bonds_to_insulator_cations": 0.0, "bonds_along_the_face": 0.0, "share_with_under_four_bonds": 0.0}, "largest_force_left_ev_angstrom": 0.187, "quench_ps": 13.8, "structure_from_learned_potential": {"lattice_angstrom": [[10.88, 0.0, 0.0], [0.0, 10.88, 0.0], [0.0, 0.0, 30.3]], "sites_fractional": [["Si", 0.9853, 0.0003, 0.4475], ["Si", 0.2914, 0.2829, 0.4513], ["Si", 0.0279, 0.535, 0.4568], ["Si", 0.2376, 0.7419, 0.4529], ["Si", 0.5271, 0.0268, 0.4524], ["Si", 0.7288, 0.2377, 0.4463], ["Si", 0.4896, 0.4954, 0.4415], ["Si", 0.7858, 0.7891, 0.4528], ["Si", 0.13, 0.384, 0.4106], ["Si", 0.3824, 0.1298, 0.4059], ["Si", 0.1301, 0.8835, 0.4067], ["Si", 0.3686, 0.6331, 0.4029], ["Si", 0.6274, 0.3787, 0.4003], ["Si", 0.873, 0.1319, 0.4024], ["Si", 0.6319, 0.8812, 0.4074], ["Si", 0.8828, 0.6336, 0.4086], ["Si", 0.0063, 0.2572, 0.3616], ["Si", 0.2539, 0.0051, 0.3608], ["Si", 0.005, 0.7549, 0.3607], ["Si", 0.2485, 0.5013, 0.3595], ["Si", 0.5018, 0.2512, 0.3579], ["Si", 0.7507, 0.0022, 0.3587], ["Si", 0.5042, 0.7552, 0.361], ["Si", 0.7579, 0.5083, 0.3605], ["Si", 0.125, 0.125, 0.3142], ["Si", 0.375, 0.375, 0.3142], ["Si", 0.125, 0.625, 0.3142], ["Si", 0.375, 0.875, 0.3142], ["Si", 0.625, 0.125, 0.3142], ["Si", 0.875, 0.375, 0.3142], ["Si", 0.625, 0.625, 0.3142], ["Si", 0.875, 0.875, 0.3142], ["Si", 0.0, 0.0, 0.2693], ["Si", 0.25, 0.25, 0.2693], ["Si", 0.0, 0.5, 0.2693], ["Si", 0.25, 0.75, 0.2693], ["Si", 0.5, 0.0, 0.2693], ["Si", 0.75, 0.25, 0.2693], ["Si", 0.5, 0.5, 0.2693], ["Si", 0.75, 0.75, 0.2693], ["Si", 0.125, 0.375, 0.2244], ["Si", 0.375, 0.125, 0.2244], ["Si", 0.125, 0.875, 0.2244], ["Si", 0.375, 0.625, 0.2244], ["Si", 0.625, 0.375, 0.2244], ["Si", 0.875, 0.125, 0.2244], ["Si", 0.625, 0.875, 0.2244], ["Si", 0.875, 0.625, 0.2244], ["Si", 0.0, 0.25, 0.1795], ["Si", 0.25, 0.0, 0.1795], ["Si", 0.0, 0.75, 0.1795], ["Si", 0.25, 0.5, 0.1795], ["Si", 0.5, 0.25, 0.1795], ["Si", 0.75, 0.0, 0.1795], ["Si", 0.5, 0.75, 0.1795], ["Si", 0.75, 0.5, 0.1795], ["Si", 0.125, 0.125, 0.1346], ["Si", 0.375, 0.375, 0.1346], ["Si", 0.125, 0.625, 0.1346], ["Si", 0.375, 0.875, 0.1346], ["Si", 0.625, 0.125, 0.1346], ["Si", 0.875, 0.375, 0.1346], ["Si", 0.625, 0.625, 0.1346], ["Si", 0.875, 0.875, 0.1346], ["Si", 0.0003, 0.001, 0.0884], ["Si", 0.2492, 0.2461, 0.0908], ["Si", 0.9988, 0.5049, 0.0904], ["Si", 0.2487, 0.7465, 0.0895], ["Si", 0.5024, 0.9988, 0.0899], ["Si", 0.748, 0.2468, 0.0888], ["Si", 0.5036, 0.4983, 0.0896], ["Si", 0.7496, 0.7477, 0.0901], ["Si", 0.1229, 0.3744, 0.0489], ["Si", 0.3732, 0.1193, 0.0461], ["Si", 0.1212, 0.8681, 0.0442], ["Si", 0.3741, 0.6181, 0.0453], ["Si", 0.6223, 0.3696, 0.0433], ["Si", 0.8707, 0.1223, 0.0423], ["Si", 0.6245, 0.8693, 0.0451], ["Si", 0.8715, 0.6249, 0.0441], ["Si", 0.9816, 0.2748, 0.0034], ["Si", 0.277, 0.965, 0.0035], ["Si", 0.9718, 0.7698, 0.9982], ["Si", 0.2657, 0.4713, 0.0031], ["Si", 0.4713, 0.2635, 0.0006], ["Si", 0.759, 0.9762, 0.9985], ["Si", 0.4836, 0.7575, 0.0014], ["Si", 0.7701, 0.4754, 0.0006], ["O", 0.4833, 0.9662, 0.6038], ["O", 0.9634, 0.4678, 0.6399], ["O", 0.7394, 0.7472, 0.5009], ["O", 0.2974, 0.7924, 0.4983], ["Zr", 0.2459, 0.6384, 0.6363], ["O", 0.7311, 0.0247, 0.8636], ["O", 0.433, 0.6585, 0.6517], ["O", 0.4757, 0.9681, 0.8771], ["Hf", 0.4489, 0.0276, 0.8105], ["O", 0.4808, 0.9801, 0.5003], ["O", 0.1234, 0.921, 0.7431], ["O", 0.2562, 0.0222, 0.5583], ["O", 0.8665, 0.8744, 0.9799], ["O", 0.9621, 0.0811, 0.8062], ["Zr", 0.5261, 0.6577, 0.7998], ["Zr", 0.2789, 0.7843, 0.7531], ["O", 0.3447, 0.3198, 0.5923], ["Zr", 0.6341, 0.6294, 0.5325], ["Zr", 0.8171, 0.36, 0.66], ["Zr", 0.8182, 0.9024, 0.902], ["Zr", 0.6231, 0.0867, 0.6157], ["O", 0.9155, 0.5376, 0.7944], ["Zr", 0.8591, 0.1788, 0.8581], ["O", 0.0409, 0.0696, 0.5948], ["Zr", 0.3387, 0.4238, 0.7568], ["O", 0.7809, 0.5264, 0.5565], ["O", 0.7243, 0.309, 0.7247], ["O", 0.74, 0.7374, 0.8907], ["O", 0.3386, 0.9021, 0.6992], ["O", 0.2674, 0.3243, 0.809], ["O", 0.7958, 0.271, 0.8036], ["O", 0.5173, 0.2086, 0.6614], ["O", 0.6806, 0.7635, 0.7937], ["Zr", 0.5664, 0.5703, 0.6898], ["O", 0.8976, 0.826, 0.7686], ["Zr", 0.3966, 0.8757, 0.5457], ["O", 0.2044, 0.5308, 0.9603], ["O", 0.2908, 0.264, 0.7207], ["O", 0.8786, 0.3763, 0.989], ["Zr", 0.1582, 0.1757, 0.8211], ["O", 0.3655, 0.3658, 0.9887], ["O", 0.9474, 0.352, 0.7121], ["Hf", 0.3671, 0.3631, 0.8657], ["O", 0.9938, 0.5869, 0.8697], ["O", 0.2223, 0.498, 0.867], ["Zr", 0.0576, 0.4976, 0.7012], ["O", 0.384, 0.8662, 0.9834], ["O", 0.5954, 0.7596, 0.704], ["O", 0.0527, 0.8872, 0.6486], ["O", 0.5263, 0.2523, 0.7652], ["O", 0.9386, 0.6314, 0.7073], ["O", 0.4905, 0.4462, 0.9034], ["Zr", 0.9972, 0.4714, 0.572], ["Zr", 0.8335, 0.6735, 0.8267], ["O", 0.1697, 0.6947, 0.6946], ["Zr", 0.4354, 0.302, 0.5399], ["O", 0.6215, 0.1416, 0.4637], ["O", 0.2511, 0.1215, 0.6556], ["O", 0.2886, 0.0706, 0.7828], ["Hf", 0.6162, 0.1524, 0.7175], ["Zr", 0.1853, 0.0996, 0.7196], ["O", 0.1563, 0.7548, 0.8008], ["O", 0.1344, 0.6389, 0.4653], ["O", 0.2237, 0.0096, 0.9567], ["O", 0.0928, 0.2154, 0.7603], ["Zr", 0.472, 0.852, 0.6595], ["O", 0.2758, 0.2301, 0.5027], ["O", 0.2955, 0.8171, 0.6096], ["O", 0.246, 0.77, 0.9002], ["Zr", 0.1253, 0.1093, 0.9175], ["O", 0.5522, 0.4427, 0.5446], ["Zr", 0.3541, 0.3007, 0.6596], ["O", 0.9849, 0.4935, 0.5048], ["Zr", 0.9021, 0.0211, 0.6417], ["Zr", 0.0443, 0.9011, 0.8104], ["O", 0.5707, 0.0064, 0.7643], ["Zr", 0.9958, 0.8003, 0.7073], ["Zr", 0.904, 0.1944, 0.7483], ["O", 0.7267, 0.2518, 0.8947], ["O", 0.2404, 0.2264, 0.8864], ["O", 0.1311, 0.5913, 0.5886], ["O", 0.627, 0.5414, 0.7531], ["O", 0.0836, 0.3162, 0.5615], ["O", 0.02, 0.2959, 0.8481], ["O", 0.7163, 0.5297, 0.9556], ["O", 0.6836, 0.5439, 0.8393], ["O", 0.6866, 0.4864, 0.653], ["O", 0.0383, 0.0797, 0.489], ["Zr", 0.415, 0.8136, 0.9046], ["O", 0.5217, 0.7118, 0.9512], ["O", 0.384, 0.6244, 0.7535], ["Zr", 0.6166, 0.5774, 0.9032], ["O", 0.6018, 0.986, 0.6789], ["O", 0.8394, 0.3088, 0.5943], ["O", 0.4636, 0.4563, 0.8106], ["O", 0.8883, 0.8955, 0.4643], ["O", 0.5866, 0.2118, 0.5635], ["O", 0.4803, 0.1958, 0.8526], ["Zr", 0.7144, 0.882, 0.7383], ["Zr", 0.1949, 0.9756, 0.6196], ["O", 0.7815, 0.2996, 0.4912], ["O", 0.9329, 0.8266, 0.8555], ["O", 0.4146, 0.8362, 0.7969], ["O", 0.5144, 0.1942, 0.9564], ["O", 0.2244, 0.4646, 0.665], ["O", 0.7676, 0.1651, 0.6595], ["O", 0.7762, 0.0638, 0.7408], ["O", 0.4873, 0.6858, 0.8657], ["O", 0.1481, 0.0118, 0.8557], ["O", 0.768, 0.9932, 0.5983], ["Hf", 0.7219, 0.3525, 0.549], ["O", 0.0228, 0.719, 0.9525], ["Zr", 0.1223, 0.1515, 0.5402], ["Zr", 0.137, 0.6269, 0.91], ["Zr", 0.5943, 0.1311, 0.9016], ["O", 0.4022, 0.3869, 0.469], ["O", 0.9449, 0.0573, 0.9046], ["O", 0.0035, 0.1021, 0.6954], ["O", 0.4476, 0.4292, 0.6987], ["Zr", 0.0678, 0.4692, 0.8238], ["O", 0.5647, 0.5821, 0.4747], ["Zr", 0.648, 0.3786, 0.7854], ["O", 0.5149, 0.7404, 0.5609], ["O", 0.6978, 0.0032, 0.9499], ["O", 0.1584, 0.4889, 0.7611], ["O", 0.0558, 0.2264, 0.9612], ["O", 0.838, 0.8811, 0.6848]]}, "structure_after_r2scan": {"lattice_angstrom": [[10.88, 0.0, 0.0], [0.0, 10.88, 0.0], [0.0, 0.0, 30.3]], "sites_fractional": [["Si", 0.9818, 0.9944, 0.4465], ["Si", 0.2845, 0.2817, 0.4484], ["Si", 0.0266, 0.5378, 0.4528], ["Si", 0.2388, 0.7416, 0.4511], ["Si", 0.5239, 0.025, 0.4494], ["Si", 0.7297, 0.233, 0.445], ["Si", 0.488, 0.492, 0.4401], ["Si", 0.7829, 0.7833, 0.4513], ["Si", 0.126, 0.3832, 0.409], ["Si", 0.3791, 0.1291, 0.4048], ["Si", 0.1296, 0.8825, 0.4063], ["Si", 0.3693, 0.632, 0.4021], ["Si", 0.6283, 0.3764, 0.4003], ["Si", 0.8738, 0.1288, 0.4016], ["Si", 0.629, 0.8771, 0.4069], ["Si", 0.8806, 0.6335, 0.4065], ["Si", 0.0048, 0.2552, 0.3604], ["Si", 0.2522, 0.0036, 0.3599], ["Si", 0.0047, 0.7549, 0.3597], ["Si", 0.248, 0.5008, 0.3589], ["Si", 0.5013, 0.2506, 0.3575], ["Si", 0.749, 0.9998, 0.3585], ["Si", 0.5036, 0.7533, 0.36], ["Si", 0.7565, 0.5067, 0.3596], ["Si", 0.125, 0.125, 0.3142], ["Si", 0.375, 0.375, 0.3142], ["Si", 0.125, 0.625, 0.3142], ["Si", 0.375, 0.875, 0.3142], ["Si", 0.625, 0.125, 0.3142], ["Si", 0.875, 0.375, 0.3142], ["Si", 0.625, 0.625, 0.3142], ["Si", 0.875, 0.875, 0.3142], ["Si", 0.0, 0.0, 0.2693], ["Si", 0.25, 0.25, 0.2693], ["Si", 0.0, 0.5, 0.2693], ["Si", 0.25, 0.75, 0.2693], ["Si", 0.5, 0.0, 0.2693], ["Si", 0.75, 0.25, 0.2693], ["Si", 0.5, 0.5, 0.2693], ["Si", 0.75, 0.75, 0.2693], ["Si", 0.125, 0.375, 0.2244], ["Si", 0.375, 0.125, 0.2244], ["Si", 0.125, 0.875, 0.2244], ["Si", 0.375, 0.625, 0.2244], ["Si", 0.625, 0.375, 0.2244], ["Si", 0.875, 0.125, 0.2244], ["Si", 0.625, 0.875, 0.2244], ["Si", 0.875, 0.625, 0.2244], ["Si", 0.0, 0.25, 0.1795], ["Si", 0.25, 0.0, 0.1795], ["Si", 0.0, 0.75, 0.1795], ["Si", 0.25, 0.5, 0.1795], ["Si", 0.5, 0.25, 0.1795], ["Si", 0.75, 0.0, 0.1795], ["Si", 0.5, 0.75, 0.1795], ["Si", 0.75, 0.5, 0.1795], ["Si", 0.125, 0.125, 0.1346], ["Si", 0.375, 0.375, 0.1346], ["Si", 0.125, 0.625, 0.1346], ["Si", 0.375, 0.875, 0.1346], ["Si", 0.625, 0.125, 0.1346], ["Si", 0.875, 0.375, 0.1346], ["Si", 0.625, 0.625, 0.1346], ["Si", 0.875, 0.875, 0.1346], ["Si", 0.0002, 0.0002, 0.0881], ["Si", 0.2495, 0.2456, 0.0905], ["Si", 0.9995, 0.504, 0.09], ["Si", 0.2485, 0.7465, 0.089], ["Si", 0.5022, 0.9984, 0.0898], ["Si", 0.7478, 0.2467, 0.0886], ["Si", 0.5043, 0.4969, 0.0893], ["Si", 0.7514, 0.746, 0.0898], ["Si", 0.1228, 0.3732, 0.0482], ["Si", 0.3732, 0.1183, 0.0452], ["Si", 0.1204, 0.8679, 0.0427], ["Si", 0.3727, 0.6154, 0.0451], ["Si", 0.6224, 0.3684, 0.0421], ["Si", 0.8698, 0.1211, 0.0419], ["Si", 0.6249, 0.8681, 0.0451], ["Si", 0.8717, 0.6225, 0.0427], ["Si", 0.9821, 0.2716, 0.0031], ["Si", 0.2775, 0.9641, 0.0022], ["Si", 0.9704, 0.7686, 0.9969], ["Si", 0.2643, 0.4705, 0.0019], ["Si", 0.4697, 0.2632, 0.9997], ["Si", 0.7572, 0.9756, 0.9981], ["Si", 0.4851, 0.7538, 0.0024], ["Si", 0.7719, 0.4712, 0.999], ["O", 0.4841, 0.9735, 0.6021], ["O", 0.9434, 0.4482, 0.6332], ["O", 0.7393, 0.7355, 0.4993], ["O", 0.2948, 0.7928, 0.4972], ["Zr", 0.2401, 0.6461, 0.6344], ["O", 0.7288, 0.0236, 0.8632], ["O", 0.4255, 0.6681, 0.65], ["O", 0.4707, 0.9653, 0.8774], ["Hf", 0.4364, 0.024, 0.8114], ["O", 0.4748, 0.9799, 0.4972], ["O", 0.1169, 0.9196, 0.7421], ["O", 0.2475, 0.0274, 0.5574], ["O", 0.865, 0.8747, 0.9788], ["O", 0.9596, 0.0811, 0.8047], ["Zr", 0.5173, 0.6611, 0.8009], ["Zr", 0.272, 0.7826, 0.7506], ["O", 0.3219, 0.3147, 0.5902], ["Zr", 0.6296, 0.6258, 0.5324], ["Zr", 0.7963, 0.3598, 0.6602], ["Zr", 0.8173, 0.9015, 0.9022], ["Zr", 0.6226, 0.1039, 0.6148], ["O", 0.9081, 0.5378, 0.7914], ["Zr", 0.8521, 0.1785, 0.8566], ["O", 0.0319, 0.0738, 0.5946], ["Zr", 0.3404, 0.421, 0.7558], ["O", 0.7772, 0.5103, 0.5564], ["O", 0.719, 0.313, 0.7254], ["O", 0.7394, 0.7368, 0.8896], ["O", 0.331, 0.9085, 0.6983], ["O", 0.2602, 0.3256, 0.8073], ["O", 0.7891, 0.2703, 0.8025], ["O", 0.5161, 0.2199, 0.6603], ["O", 0.6725, 0.7652, 0.793], ["Zr", 0.5535, 0.5797, 0.6904], ["O", 0.8927, 0.8185, 0.7673], ["Zr", 0.3932, 0.8814, 0.5441], ["O", 0.2027, 0.5298, 0.9586], ["O", 0.2829, 0.2672, 0.718], ["O", 0.8809, 0.3729, 0.9861], ["Zr", 0.1487, 0.1786, 0.8201], ["O", 0.3641, 0.3651, 0.9868], ["O", 0.941, 0.3485, 0.7087], ["Hf", 0.3599, 0.3658, 0.8647], ["O", 0.9913, 0.5903, 0.8657], ["O", 0.2169, 0.4973, 0.8649], ["Zr", 0.0533, 0.4887, 0.6964], ["O", 0.3847, 0.862, 0.9838], ["O", 0.5873, 0.7683, 0.703], ["O", 0.0437, 0.8856, 0.647], ["O", 0.5137, 0.2731, 0.7617], ["O", 0.9387, 0.6272, 0.699], ["O", 0.4863, 0.4477, 0.9014], ["Zr", 0.9877, 0.4861, 0.5675], ["Zr", 0.8295, 0.6744, 0.8252], ["O", 0.1692, 0.6989, 0.693], ["Zr", 0.4161, 0.3038, 0.538], ["O", 0.6241, 0.1337, 0.4601], ["O", 0.2454, 0.1225, 0.6543], ["O", 0.2819, 0.075, 0.7814], ["Hf", 0.6086, 0.1565, 0.7184], ["Zr", 0.1821, 0.0998, 0.719], ["O", 0.149, 0.7508, 0.7979], ["O", 0.1365, 0.637, 0.4623], ["O", 0.2336, 0.0045, 0.9531], ["O", 0.0865, 0.2171, 0.7585], ["Zr", 0.4667, 0.8634, 0.6581], ["O", 0.26, 0.2332, 0.5], ["O", 0.2899, 0.8235, 0.6074], ["O", 0.243, 0.7663, 0.8986], ["Zr", 0.1255, 0.1051, 0.9169], ["O", 0.5396, 0.4423, 0.5452], ["Zr", 0.3461, 0.3036, 0.6574], ["O", 0.9762, 0.505, 0.5008], ["Zr", 0.8952, 0.0207, 0.6426], ["Zr", 0.0416, 0.9012, 0.8092], ["O", 0.5561, 0.0157, 0.7645], ["Zr", 0.9892, 0.7975, 0.706], ["Zr", 0.8976, 0.1934, 0.7461], ["O", 0.7196, 0.2513, 0.8923], ["O", 0.2323, 0.2269, 0.8845], ["O", 0.12, 0.6023, 0.587], ["O", 0.6169, 0.5445, 0.7528], ["O", 0.0483, 0.3182, 0.5563], ["O", 0.0119, 0.301, 0.8448], ["O", 0.717, 0.5241, 0.9536], ["O", 0.6783, 0.5455, 0.8382], ["O", 0.6755, 0.4963, 0.6547], ["O", 0.0322, 0.0726, 0.4888], ["Zr", 0.4096, 0.815, 0.9076], ["O", 0.5229, 0.7089, 0.9519], ["O", 0.3814, 0.6246, 0.752], ["Zr", 0.6139, 0.5782, 0.9033], ["O", 0.5928, 0.996, 0.6787], ["O", 0.7597, 0.273, 0.6006], ["O", 0.4561, 0.461, 0.8113], ["O", 0.8846, 0.8898, 0.4631], ["O", 0.5589, 0.2034, 0.5561], ["O", 0.4737, 0.1923, 0.8509], ["Zr", 0.7074, 0.885, 0.7389], ["Zr", 0.1859, 0.9793, 0.618], ["O", 0.7787, 0.2905, 0.4913], ["O", 0.9279, 0.8286, 0.8535], ["O", 0.4065, 0.8352, 0.7955], ["O", 0.5108, 0.1949, 0.9546], ["O", 0.2125, 0.4661, 0.6585], ["O", 0.7672, 0.1571, 0.6678], ["O", 0.7659, 0.0627, 0.7452], ["O", 0.4847, 0.6913, 0.8668], ["O", 0.1473, 0.0111, 0.8532], ["O", 0.7615, 0.001, 0.5989], ["Hf", 0.7006, 0.3439, 0.5465], ["O", 0.0178, 0.7201, 0.9499], ["Zr", 0.1088, 0.1548, 0.539], ["Zr", 0.1322, 0.6251, 0.9084], ["Zr", 0.5888, 0.1282, 0.9005], ["O", 0.3964, 0.3839, 0.4663], ["O", 0.9448, 0.0574, 0.9025], ["O", 0.0005, 0.0971, 0.6956], ["O", 0.4324, 0.4382, 0.6946], ["Zr", 0.0634, 0.4716, 0.8196], ["O", 0.5609, 0.576, 0.4749], ["Zr", 0.6442, 0.3857, 0.7863], ["O", 0.5114, 0.7435, 0.5574], ["O", 0.6957, 0.0031, 0.9493], ["O", 0.1539, 0.4864, 0.7561], ["O", 0.0593, 0.219, 0.9618], ["O", 0.8305, 0.8817, 0.6854]]}, "definitions": "The barrier for holes is the channel's valence edge less the insulator's, and that for electrons is the insulator's conduction edge less the channel's. By our own rule, the glass's valence edge passes over one filled level for every 20 anions, which in oxides usually puts it 0.2 to 0.7 eV under the highest, and with nitrogen can put it further. Its conduction edge passes over up to as many empty levels that are spread over fewer than ten atoms.", "run_times": ["r²SCAN and HSE06 on the channel's crystal in our DFT code (8 atoms): 26 s on 16 vCPUs (Intel Xeon).", "melt, quench and vibrations of the glass with PET-MAD, 6 runs (99 atoms): 2,124 to 2,845 s each on 4 vCPUs (AMD EPYC).", "r²SCAN relaxation of the glass in our DFT code, 6 runs (99 atoms): 138 to 307 s each on 16 vCPUs (AMD EPYC).", "levels of the glass in our DFT code, once with HSE06 and twice with dielectric-dependent PBE0, 6 runs (99 atoms): 221 to 571 s each on 16 vCPUs (AMD EPYC, Intel Xeon).", "melt and quench of the insulator on the channel with PET-MAD, 10 runs (215 atoms): 540 to 1,748 s each on 16 vCPUs (AMD EPYC, Intel Xeon).", "r²SCAN relaxation of the stack in our DFT code, 10 runs (215 atoms): 128 to 600 s each on 16 vCPUs (AMD EPYC, Intel Xeon)."]}